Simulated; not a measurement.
{"formula": "RbLuBeSe3", "space_group": "Cmcm", "property": "band gap", "method": {"name": "HSE06, without phonons or spin–orbit coupling, but for the values that name the coupling", "program": "dft", "known_error": "In our tests on 150 semiconductors to which it gave 1 to 4 eV, HSE06 missed the measured gap by 0.3 eV on average, and was up to about 1 eV too narrow in ionic ones."}, "notes": ["In our tests on 16 gaps under 4 eV, HSE06 with the coupling was 0.2 eV narrower than measured on average, and it can be 1 eV narrower in an ionic crystal.", "Coordinates of k are in the reciprocal axes of the conventional cell."], "values": {"band_gap_eV": 2.96, "gap_type": "indirect", "valence_top_at": "Γ", "conduction_bottom_at": "zone-boundary point k = (0, 1, 0)", "least_direct_gap_eV": 3.07, "least_direct_gap_at": "zone-boundary point k = (0, 1, 0)", "band_gap_with_spin_orbit_eV": 2.88}, "structure": {"cell": {"a": 3.946, "b": 15.013, "c": 10.56}, "sites": [["Rb", "4c", 0, 0.2608, 0.25], ["Lu", "4a", 0, 0, 0], ["Be", "4c", 0, 0.541, 0.25], ["Se", "4c", 0, 0.9474, 0.25], ["Se", "8f", 0, 0.3799, 0.5718]], "relaxed_in": "r²SCAN+rVV10", "starting_structure": "a calculated one from the Open Quantum Materials Database"}, "ground_state": {"method": "r²SCAN+rVV10", "program": "dft", "energy_above_hull_meV_per_atom": 19, "band_gap_eV": 2.47, "magnetic_order": "none"}, "notes_on_the_results": {"notes": ["The gap with spin–orbit coupling is HSE06's, less the 0.08 eV that the coupling takes from the gap in r²SCAN on this structure."]}, "run_times": {"this_property": ["HSE06 single point with band energies (12 atoms, 48 k-points, bands at 1 k-point): 36 s on 16 vCPUs (Intel Xeon).", "r²SCAN single point, 2 runs (12 atoms): 15 s (48 k-points) and 21 s (144 k-points) on 4 vCPUs (Intel Xeon).", "r²SCAN single point with band energies (12 atoms, 48 k-points, bands at 66 k-points): 9 s on 16 vCPUs (Intel Xeon).", "r²SCAN single point with band energies (12 atoms, 48 k-points, bands at 17 k-points): 14 s on 4 vCPUs (Intel Xeon).", "r²SCAN+SOC single point with band energies (12 atoms, 48 k-points, with a search for the band edges over many further k-points): 10 s on 16 vCPUs (AMD EPYC).", "Together these used 18 vCPU-minutes.", "Of these, the runs added for a study of the band edges with spin–orbit coupling (methods run: r²SCAN, r²SCAN+SOC) used 8.4 vCPU-minutes.", "A calculation may also rest on runs that weren't added for it."]}}